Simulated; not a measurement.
{"formula": "MnHP2O7", "space_group": "P2_1/c", "property": "relaxed structure and formation energy", "method": {"name": "r²SCAN+U (U = 1.7 eV on Mn)", "program": "dft", "known_error": "On oxides and halides with a U in our tests, it missed measured formation enthalpies by 0.03 eV per atom and volumes by 1% on average. Its competing phases and elements may have used one too. Put on one zero, their energies agreed within 0.13 meV per atom in nine of ten, but about one magnetic run in fifty ended in another state."}, "notes": ["The hull is built from a list of measured and predicted phases of these elements, in the same method. Most of those were relaxed by a learned potential and then loosely by DFT, which in a few left the potential's cell as it was.", "The energies of the metals with a U, and of O₂, F₂ and Cl₂, each have a shift that is fitted to measured formation enthalpies.", "A label such as P1 counts that element's sites, in the structure's order.", "The formation energy is relative to Mn's fitted energy, H₂ molecules, black P (measured enthalpies usually start from red P or else from white P, which lies higher) and O₂'s fitted energy.", "Our list of phases has no other structure of this formula, so none was compared.", "Its gap is called direct or indirect in the zone of the magnetic cell, which is twice as large as the crystal's primitive cell and folds its bands.", "In our tests on oxides, the gap in r²SCAN with a U missed measured ones by 0.5 eV on average, and was about as often too wide as too narrow.", "r²SCAN+U can choose the wrong magnetic order, or give one to a crystal that really has none."], "caution": "Some of these results are doubtful; see the notes after them.", "values": {"formation_energy_eV_per_atom": -2.2, "energy_above_hull_meV_per_atom": 0, "band_gap_eV": 2.16, "gap_is_direct": true, "least_direct_gap_eV": 2.16, "density_g_per_cm3": 3.1, "volume_Å3_per_atom": 11.21, "magnetic_order": "antiferromagnetic", "kind_of_order_is_decided_in_this_method": true, "net_moment_μB_per_formula_unit": 0.0, "dimensions_of_bonding": 3, "is_polar": false, "nearest_neighbours_Å": {"H–O": 1.01, "P–O": 1.51, "Mn–O": 1.89}, "neighbours": {"Mn": "6 O (5 at 1.89 to 2.13 and 1 at 2.46 Å) [MnO₆ octahedron, uneven bonds, angles 79 to 95°]", "H": "1 O at 1.01 Å, facing 1 O at 1.55 Å (O–H···O 178°)", "P1 and P2": "4 O at 1.51 to 1.61 Å", "O1, O2 and O3": "1 P at 1.51 to 1.52 Å and 1 Mn at 1.89 to 1.90 Å (P–O–Mn 137 to 144°)", "O4": "2 P at 1.58 and 1.61 Å (132° apart)", "O5": "1 P at 1.54 Å and 2 Mn at 1.98 and 2.46 Å", "O6": "1 H at 1.01 Å and 1 P at 1.53 Å", "O7": "1 P at 1.51 Å and 1 Mn at 2.13 Å (P–O–Mn 128°)"}, "shortest_distances_of_other_pairs_Å": {"Mn–Mn": 3.45}, "lowest_mixture_of_other_formulas": [{"formula": "MnP3O9", "space_group": "Pccn", "share_of_atoms": 0.591, "formation_energy_eV_per_atom": -2.347, "structure_is_from": "the Materials Project"}, {"formula": "MnPO4·H2O", "space_group": "C2/c", "share_of_atoms": 0.409, "formation_energy_eV_per_atom": -1.959}], "energy_above_that_mixture_meV_per_atom": -12}, "measured": ["Measured at an unlisted temperature: a = 4.922 Å, b = 12.645 Å, c = 8.522 Å and β = 113.63° (Durif and Averbuch-Pouchot, Acta Crystallographica B, 1982; COD 1007088). The relaxed volume is 1.5% larger. In the measured cell, the relaxed fractional coordinates put every atom but H within 0.03 Å of its measured place, and every H within 0.25 Å. A measured place of H is often rough, above all where it was found with X-rays, which hardly see H and put it too near the atom that it is bonded to.", "Measured: volume 11.04 Å³/atom (diffraction)."], "structure": {"cell": {"a": 4.943, "b": 12.65, "c": 8.598, "beta": 113.48}, "sites": [["Mn", "4e", 0.133, 0.1265, 0.0059], ["H", "4e", 0.4835, 0.1708, 0.609], ["P", "4e", 0.1777, 0.6762, 0.2415], ["P", "4e", 0.4024, 0.0377, 0.7516], ["O", "4e", 0.0762, 0.1499, 0.2084], ["O", "4e", 0.0915, 0.7486, 0.5929], ["O", "4e", 0.1904, 0.0999, 0.8035], ["O", "4e", 0.254, 0.5694, 0.1652], ["O", "4e", 0.3065, 0.5123, 0.5974], ["O", "4e", 0.4534, 0.0916, 0.6063], ["O", "4e", 0.4586, 0.709, 0.388]], "relaxed_in": "r²SCAN+U (U = 1.7 eV on Mn)", "before_relaxation": {"source": "a measured one from the Crystallography Open Database", "space_group": "P2_1/c", "cell": {"a": 4.922, "b": 12.645, "c": 8.522, "beta": 113.63}, "sites": [["Mn", "4e", 0.131, 0.1256, 0.0045], ["H", "4e", 0.444, 0.158, 0.594], ["P", "4e", 0.1798, 0.6762, 0.2423], ["P", "4e", 0.4016, 0.0371, 0.7491], ["O", "4e", 0.0729, 0.149, 0.2063], ["O", "4e", 0.0911, 0.7475, 0.5943], ["O", "4e", 0.1885, 0.098, 0.8017], ["O", "4e", 0.2544, 0.5703, 0.163], ["O", "4e", 0.3054, 0.5125, 0.599], ["O", "4e", 0.4495, 0.091, 0.6032], ["O", "4e", 0.462, 0.7079, 0.3901]]}}, "notes_on_the_results": {"notes": ["DFT reaches this structure both by itself and after a learned potential has taken the relaxation's first steps. No distortion of lower symmetry was looked for, except any that an order of spins or orbitals brings, so the crystal may be unstable against one.", "Through its 6 O, Mn shares an edge with 1 Mn, and corners with 6 P. Through its 4 O, each P shares corners with 3 Mn and 1 P (P–O–P 132°).", "The relaxed crystal is itself among the listed phases, one from the Materials Project, and the Materials Project or the COD lists a sample in its space group.", "Occupations of the d shells' natural orbitals, out of 1 for each spin, with U = 1.7 eV on Mn: Mn, majority 1.00, 0.99 × 2, 0.98, 0.40 and minority 0.23, 0.12, 0.08, 0.06, 0.05.", "The electrons with a U may settle in several states, and this is the lowest that a search found in this cell."]}, "run_times": {"relaxation_and_ground_state": ["The learned potential PET-OMat, first guess at the structure, which DFT may not use (44 atoms): 21 s on 4 vCPUs (AMD EPYC).", "r²SCAN+U single point, 23 runs (spin-polarised): from 14 s (44 atoms, 12 k-points, light settings) to 64 s (88 atoms, 48 k-points) on 16 vCPUs (AMD EPYC), summing to 9.3 min.", "r²SCAN+U search for the lowest filling of the orbitals, 2 runs (44 atoms, 6 k-points, spin-polarised, light settings): 41 to 42 s each on 4 vCPUs (AMD EPYC).", "r²SCAN+U search for the lowest filling of the orbitals (88 atoms, 4 k-points, spin-polarised, light settings): 27 s on 16 vCPUs (AMD EPYC).", "r²SCAN+U relaxation, 2 runs (44 atoms, spin-polarised): 36 s (12 k-points, 8 steps) and 46 s (24 k-points, 9 steps) on 16 vCPUs (AMD EPYC).", "r²SCAN+U single point with band energies, 2 runs (88 atoms, 48 k-points, spin-polarised): 94 s (bands at 15 k-points) and 2.9 min (bands at 55 k-points) on 16 vCPUs (AMD EPYC).", "Together these used 4.3 vCPU-hours."]}}